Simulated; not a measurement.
{"formula": "Cd5SeS4", "space_group": "R3m", "property": "point defect", "of": {"defect": "interstitial H"}, "method": {"name": "DD-RSH-CAM supercell at one k-point, with the atoms held where r²SCAN+rVV10 left them after a search in PBEsol, and corrected for its size", "program": "VASP 6.6.1, with our DFT code for the band gap and the permittivities, and pydefect 0.10.1 for the correction", "known_error": "Hydrogen's levels were 0.13 eV from measured ones on average in eight semiconductors."}, "notes": ["Only a few of its possible places were calculated, so a lower one may have been missed. Only the nearest neighbours are listed, so longer bonds may be left out.", "The remaining notes are on the crystal's structure and ground state.", "The gap in r²SCAN+rVV10 is typically 20 to 30% too narrow, by our tests."], "caution": "Some of these results are doubtful; see the notes after them.", "structure": {"cell": {"a": 4.171, "c": 51.133}, "sites": [["Cd", "3a", 0, 0, 0], ["Cd", "3a", 0, 0, 0.1965], ["Cd", "3a", 0, 0, 0.3987], ["Cd", "3a", 0, 0, 0.5955], ["Cd", "3a", 0, 0, 0.7976], ["Se", "3a", 0, 0, 0.6471], ["S", "3a", 0, 0, 0.0494], ["S", "3a", 0, 0, 0.2461], ["S", "3a", 0, 0, 0.4483], ["S", "3a", 0, 0, 0.8472]], "relaxed_in": "r²SCAN+rVV10", "starting_structure": "a calculated one from the Alexandria database"}, "values": {"host_band_gap_eV": 2.22, "stable_charges": [1, 0, -1], "transition_levels": [{"charges": "+1/0", "above_valence_band_eV": 2.2, "below_conduction_band_eV": 0.02, "kind": "shallow donor"}, {"charges": "0/-1", "above_valence_band_eV": 2.22, "below_conduction_band_eV": 0.0}]}, "ground_state": {"method": "r²SCAN+rVV10", "program": "our DFT code", "energy_above_hull_meV_per_atom": 7, "magnetic_order": "none"}, "notes_on_the_results": {"notes": ["Charges from +1 to −1 were calculated, in a supercell of 70 atoms whose images lie 11.0 Å apart. There, at one k-point, VASP relaxed twelve defect structures with PBEsol, and then, with r²SCAN+rVV10, the best at each charge that the defect held. A relaxation stops, often at its first step in the second functional, once it is predicted to gain under 4 meV more in the first or 8 meV in the second, and that gain is counted. One that runs out of steps may have up to 50 meV left. The size correction (after Kumagai and Oba) uses a static permittivity of 9.1 to 9.2 by axis.", "VASP then ran DD-RSH-CAM on three of the defect's structures and on the perfect cell, with the atoms held. Those are the states that were stable in r²SCAN or might become so, and the hybrid hasn't tested any other charge. The valence-band top is the perfect cell's highest level, moved by r²SCAN's step from its k-point to the true top, and the gap of 2.2 eV is DD-RSH-CAM's by our DFT code. DD-RSH-CAM's share of exact exchange falls from 100% at short range to 18% at long range, which is the inverse of the crystal's electronic permittivity, and is half way between at 0.4 Å.", "As the Fermi level rises through the gap, the defect's charge goes from +1 to 0, then −1. (+1/0) is shallow: no deeper state of its electron was found, and a hydrogen-like model with a calculated band mass of 0.15 free-electron masses binds it by roughly 0.024 eV. (0/−1) lies 2.22 eV above the valence-band top and 0.00 eV below the conduction-band bottom.", "Counting from the valence-band top, the study from r²SCAN+rVV10's energies, in HSE06's gap of 1.7 eV, has (+1/−1) at 1.58 eV. That puts (+1/−1) 0.13 eV below HSE06's conduction-band bottom.", "At a charge of +1, it has 1 S at 1.33 Å. At a charge of −1, it has 4 Cd at 2.09 to 2.36 Å.", "A shallow level's depth isn't the hybrid's own, since the model takes its mass and permittivity from the study in r²SCAN. The level (0/−1) lies so near the conduction-band bottom that the charge −1 may not be stable."]}, "run_times": {"this_property": ["Our DFT code, r²SCAN DFPT permittivity and Born charges with their ground state (10 atoms, 121 k-points, 864-point k-mesh for the field's response in a reduced basis): 13 min on 16 vCPUs (Intel Xeon).", "Our DFT code, RPA@r²SCAN dielectric matrix at one q-point with its ground state (10 atoms, 4 k-points, 1,071 empty bands, 150 eV screening cutoff): 30 s on 16 vCPUs (AMD EPYC).", "Our DFT code, DD-RSH-CAM single point (10 atoms, 100 k-points): 1.8 min on 16 vCPUs (Intel Xeon).", "Our DFT code, r²SCAN single point, 2 runs (10 atoms): 5 s (49 k-points) and 12 s (196 k-points) on 4 vCPUs (Intel Xeon).", "Our DFT code, r²SCAN single point with band energies, 3 runs (10 atoms): from 11 s (100 k-points, bands at 4 k-points) to 26 s (49 k-points, bands at 3 k-points) on 4 vCPUs (Intel Xeon), summing to 53 s.", "Our DFT code, HSE06 single point (10 atoms, 100 k-points): 60 s on 16 vCPUs (Intel Xeon).", "Our DFT code, r²SCAN DFPT Γ-point phonons, permittivity and Born charges with their ground state (10 atoms, 121 k-points, 864-point k-mesh for the field's response in a reduced basis): 24 min on 16 vCPUs (Intel Xeon).", "pydefect, finite-size charge corrections, 14 runs: 2 to 3 s each on 4 vCPUs (Intel Xeon), summing to 33 s.", "Its runs, timed or not, include those on the perfect crystal, and the semilocal search for the defect's structures."]}}